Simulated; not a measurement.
{"fragment": "Co(acac)2", "formula": "CoC10H14O4", "covered_by": "Cl*, 10 in the cell, or 6.4 a nm²", "abbreviations": {"acac": "acetylacetonate, C5H7O2"}, "face": "CoSi(100)", "about": "Part of a network of reactions for the thermal atomic layer deposition of CoSi on itself. The slab was cut from the crystal at rev-vdW-DF2's lattice (a = 4.419 Å), and is 7.5 Å thick, with its lowest 50% of atoms held and Co and Si outermost. In rev-vdW-DF2 it had the lowest surface energy, by only 1 to 3%, of 29 endings of 6 low-index faces that aren't polar, each in its smallest cell, at chemical potentials midway between those of the film's equilibria with its two neighbouring solids. In rev-vdW-DF2's tests of this slab with Cl, CO and an adatom, a finer k-mesh than the energies' moved an energy of adsorption by up to 0.008 eV (0.5%), a wider cell (where the site was the same) by 0.005 eV (0.3%), and more held layers by 0.01 eV (0.7%), where the percentages are of those energies' mean size. The clean slab has no moment in rev-vdW-DF2, but r²SCAN+rVV10 has a magnetic state that is 20 meV an atom lower, which isn't used.", "method": "Plane-wave PAW DFT in our DFT code. rev-vdW-DF2 made the structures and vibrations, from starts that learned potentials proposed, and r²SCAN+rVV10, optB88-vdW and RPBE are single points on those structures. optB88-vdW is close kin to rev-vdW-DF2, so their agreement shows little. RPBE has no dispersion, so it binds large fragments too weakly, to the slab and to each other. A star marks what is adsorbed. Energies are electronic, with no zero-point energy unless they say so. PET-MAD ran with D3 dispersion. The slab is Co64Si64, with its lowest 64 atoms held, in a cell of 1.56 nm² by 27.5 Å, with a dipole correction. Its k-mesh is 2×2 shifted for structures and 2×2 shifted for energies, which are extrapolated from a Gaussian smearing of 0.2 eV. Each energy had a search for lower electronic states. rev-vdW-DF2's also tested for a magnet, and the other methods have spin only where it found one. In a bond or a structure the slab's atoms are marked (s) and the layer's (l), and z is from the slab's highest atom under the layer alone. Atoms count as bonded within 1.22 times the sum of their covalent radii plus 0.1 Å, and hollows of different stacking aren't told apart. Wavenumbers are with the slab held still, so by the reduced mass the stretch of a bond to one of its atoms is too low, by up to about half where that atom is much the lighter. The layer is held still too, so the stretch of a heavy atom's bond to one of its light atoms can be several times too low. The layer's copies are spectators, and whatever the equation names is added to them. Every structure has that same count, which stay whole on the slab but are arranged anew, and its energy is taken against the layer alone, as its own search arranged it, which needn't be the lowest way. What is added can squeeze the spectators into the rest of a small cell, which can cost more than on a wide face at this coverage. Only a metal atom that is added, bare or in a complex, may bond to spectators, and not if one of its ligands is their like. Any other bond to one counts as another species, and so as another step. Whether such a layer would form, or last at a process's temperature, isn't tested here.", "the_layer_alone_in_rev-vdW-DF2": {"copies_by_their_bonds": {"Cl to 1 Co and 1 Si": 6, "Cl to 1 Co": 2, "Cl to 1 Si": 2}}, "known_errors": ["Against 9 binding energies of H, O and small molecules on Ru, Rh and Ir, derived from measurements, the mean absolute error was 0.33 eV (29% of the mean size) in rev-vdW-DF2, 0.49 (43%) in r²SCAN+rVV10, 0.33 (29%) in optB88-vdW and 0.29 (25%) in RPBE. In rev-vdW-DF2, all of them were too strong. RPBE's error is mostly that of NH₃ and two alkanes, which it binds too weakly or not at all. In rev-vdW-DF2, 7 differences between them of over 0.2 eV (0.61 on average) were 25% off, and 100% had the right sign. So rev-vdW-DF2 missed our pass mark (0.2 eV and 25%, with differences under 50% off and 85% right in sign). Trends between faces are barely tested. No measured case had a halogen, a precursor or a large ligand, or was on Mo or a compound.", "In all 26 whole reactions that were checked against tabulated enthalpies (of metal halides, carbonyls and RuO₄), all four methods put the way from the gaseous precursor to the film too far uphill, by a mean 1.6 to 1.9 eV a molecule (47% to 57% of the mean size). Their spread doesn't show this error, and how it's shared among the steps is unknown.", "That check is of clean faces. Among spectators only two values were checked, water's binding among O on Ru and CO's barrier to burning among O on Rh (with 0.44 of a layer, against the measured 0.5), and the mean absolute error was 0.18 eV (20% of the mean size) in rev-vdW-DF2, 0.33 (37%) in r²SCAN+rVV10, 0.18 (21%) in optB88-vdW and 0.27 (30%) in RPBE. These are too few for a pass.", "A lower arrangement may exist. A fragment that is no step's reactant has seldom had such a start.", "Of 161 random states and tops on covered faces, a search twice as long from another seed found one lower by over 0.1 eV for 29 (18%), by 1.12 eV at most, and only a higher one for 25. It found one for 1 of the 2 that had none.", "In 14 random cases with no spin in the narrower cells, VASP's r²SCAN+rVV10 gave the saddles' heights over their two ends within 0.008 eV of this program's on average (1.0% of their mean size), and 0.04 eV at worst."], "search": "The learned potential PET-MAD relaxed 56 starts, and then 32 changes to the lowest. The starts brought the free molecule down onto the layer or into a hole in it, or took its poses from the clean face, so a lower form may lie behind a barrier. Another learned potential relaxed the lowest again. DFT relaxed 4 of the proposed structures.", "reaction": "Co(acac)2(g) → Co(acac)2*", "its_energy_eV": {"covered": {"rev-vdW-DF2": -1.33, "optB88-vdW": -1.66, "RPBE": 0.14, "range": "1.80 eV, 173% of their mean size (0.33 eV without RPBE)", "signs": "differ, but only by RPBE's"}, "clean": {"rev-vdW-DF2": -2.9, "optB88-vdW": -3.03, "RPBE": -0.23}}, "rise_from_the_clean_face_eV": {"rev-vdW-DF2": 1.57, "optB88-vdW": 1.37, "RPBE": 0.37, "range": "1.20 eV, 109% of their mean size (0.20 eV without RPBE)", "signs": "agree"}, "in_rev-vdW-DF2": {"bonded": "it lies clear of the slab; Co to a spectator's Cl", "bonded_on_the_clean_face": "Co to 1 Co and 1 Si; O to 1 Co; C to 1 Co", "bonds_to_the_slab_Å": "none, and the nearest contact is 3.43 Å", "own_bonds_Å": {"C2–C6": 1.5, "Co1–O7": 1.86, "C6–O7": 1.29, "C6–C8": 1.4, "C8–C10": 1.4, "C10–C11": 1.5, "Co1–O15": 1.85, "C10–O15": 1.29, "C16–C20": 1.5, "Co1–O21": 1.85, "C20–O21": 1.29, "C20–C22": 1.4, "C22–C24": 1.4, "C24–C25": 1.5, "Co1–O29": 1.86, "C24–O29": 1.29}, "bader_charge_e": 0.51, "bader_charges_e": {"Co1": 1.32, "C2": 0.02, "C6": 0.73, "O7": -1.06, "C8": -0.04, "C10": 0.73, "C11": 0.02, "O15": -1.06, "C16": 0.02, "C20": 0.73, "O21": -1.06, "C22": -0.03, "C24": 0.73, "C25": 0.02, "O29": -1.06}, "work_function_eV": {"the_layer_alone": 6.02, "with_it": 4.92}, "moment_of_the_cell_μB": 1.44, "wavenumbers_cm-1": "24 33 41 63 69 73 80 86 90 96 116 119 130 149 168 171 180 196 218 260 264 271 285 351 372 409 446 457 480 536 539 603 643 653 679 687 693 772 781 934 939 941 941 1002 1003 1005 1008 1013 1014 1018 1023 1170 1176 1274 1277 1336 1341 1345 1348 1348 1367 1402 1407 1413 1417 1421 1426 1430 1433 1504 1509 1511 1515 2946 2947 2947 2952 3008 3009 3010 3012 3051 3053 3054 3066 3119 3121", "to_the_nearest_spectators_Å": ["Co1–Cl(l) 2.45", "H9–Cl(l) 2.92", "H18–Cl(l) 2.99"], "structure_Å": "Co1 0.00 0.00 4.29; C2 -3.99 1.02 4.92; H3 -4.87 0.70 4.35; H4 -4.20 0.91 6.00; H5 -3.77 2.08 4.72; C6 -2.79 0.18 4.57; O7 -1.65 0.75 4.70; C8 -2.96 -1.16 4.18; H9 -3.98 -1.54 4.06; C10 -1.89 -2.05 4.07; C11 -2.12 -3.51 3.80; H12 -1.83 -3.73 2.75; H13 -3.16 -3.81 3.93; H14 -1.46 -4.12 4.44; O15 -0.66 -1.72 4.19; C16 3.94 -1.26 4.62; H17 3.69 -2.09 5.30; H18 4.09 -1.68 3.62; H19 4.87 -0.77 4.93; C20 2.79 -0.29 4.58; O21 1.65 -0.83 4.32; C22 2.98 1.08 4.79; H23 3.99 1.45 4.95; C24 1.93 2.01 4.75; C25 2.20 3.48 4.86; H26 2.00 3.96 3.89; H27 1.51 3.93 5.59; H28 3.24 3.69 5.15; O29 0.69 1.70 4.58; Cl(l) -0.34 0.42 1.91; Cl(l) -4.92 -2.98 1.70; Cl(l) 5.83 0.06 1.94"}, "notes": ["Each method takes the free molecule at its own lowest spin, with 1 unpaired electron in rev-vdW-DF2, but 3 in r²SCAN+rVV10. On the surface they all began from rev-vdW-DF2's spin, so one that favours another may bind it too weakly, by up to several tenths of an eV.", "Co(acac)2* is bound differently on the clean face (Co to 1 Co and 1 Si; O to 1 Co; C to 1 Co), so the two faces' values are of unlike states."], "notes_on_the_results": {"doubts": ["Co(acac)2* has a moment, but r²SCAN+rVV10 would make the whole slab a magnet. So that method ran without spin, and its energy includes rev-vdW-DF2's change with spin, of -0.30 eV."]}, "run_times": ["a search for a fragment's layers with the learned potential PET-MAD (152 atoms): 6,152 s on 16 vCPUs (AMD EPYC).", "anneals by molecular dynamics, and relaxations with a learned potential, and not DFT (138 atoms): 116 s on one shared H100.", "relaxations with a learned potential, and not DFT, 2 runs (138 to 167 atoms): 2 to 5 s each on one shared H100.", "rev-vdW-DF2 relaxation of a slab in our DFT code, 8 runs (138 to 167 atoms): 131 to 3,028 s each on 16 vCPUs (AMD EPYC, Intel Xeon).", "rev-vdW-DF2 single point on a slab in our DFT code, with a search for lower electronic states, 9 runs (138 to 167 atoms): 72 to 1,750 s each on 16 vCPUs (AMD EPYC, Intel Xeon).", "a search for a fragment's poses with the learned potential PET-MAD (157 atoms): 4,146 s on 16 vCPUs (AMD EPYC).", "a search for a fragment's poses among spectators with the learned potential PET-MAD (167 atoms): 3,465 s on 16 vCPUs (Intel Xeon).", "r²SCAN+rVV10 single point on a slab in our DFT code, with a search for lower electronic states, 4 runs (138 to 167 atoms): 268 to 1,494 s each on 16 vCPUs (AMD EPYC, Intel Xeon).", "optB88-vdW single point on a slab in our DFT code, with a search for lower electronic states, 4 runs (138 to 167 atoms): 63 to 2,092 s each on 16 vCPUs (AMD EPYC).", "RPBE single point on a slab in our DFT code, with a search for lower electronic states, 4 runs (138 to 167 atoms): 64 to 2,564 s each on 16 vCPUs (AMD EPYC, Intel Xeon).", "rev-vdW-DF2 force constants of an adsorbate by finite differences in our DFT code, 5 runs (167 atoms): 1,964 to 6,321 s each on 16 vCPUs (AMD EPYC, Intel Xeon).", "rev-vdW-DF2 relaxation with a molecule's height held in our DFT code, with the learned potential PET-MAD choosing the steps (167 atoms): 2,587 s on 16 vCPUs (Intel Xeon)."]}